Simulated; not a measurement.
{"formula": "HfFeRhSn", "space_group": "F-43m", "property": "magnetic ground state among collinear orders", "method": {"name": "r²SCAN", "program": "dft", "known_error": "On metals of V to Ni other than oxides and halides in our tests, it told rightly whether a magnet has a net moment or is an antiferromagnet in 82 of 96, made strong magnets' net moments 14% too large on average, and gave moments to 13 of 22 that have no magnetic order. Its competing phases and elements may have used any of our builds. Put on one zero, their energies agreed within 0.13 meV per atom in nine of ten, but about one magnetic run in fifty ended in another state."}, "notes": ["The moments are spins alone, and a site's is that within a sphere whose radius is about 0.4 of its atom's shortest bond.", "The values with spin–orbit coupling rest on a further run, with no atom moved and the spins started along c. All the others leave it out.", "r²SCAN puts the magnetic metals Cr, Fe and Co too low in energy beside many of their compounds, so one that has been made can seem unstable, most of all where that element is among its competing phases.", "Plain r²SCAN's moments in the antiferromagnetic metals that we tested were about right where the measured ones are large, but 1 to 2 μB too high where those are about 2 μB or less. Plain r²SCAN also gives moments, small or large, to many metals that have no magnetic order."], "caution": "Some of these results are doubtful; see the notes after them.", "values": {"magnetic_order": "antiferromagnetic", "kind_of_order_is_decided_in_this_method": true, "net_moment_μB_per_formula_unit": 0.0, "site_moments_μB": {"Fe": [2.1, -2.1], "Rh": [0.13, -0.13]}, "with_spin_orbit": {"sizes_of_spin_moments_μB": {"Fe": 2.09}}, "without_it_on_the_same_k_points": {"sizes_of_spin_moments_μB": {"Fe": 2.09}}, "list_of_orders": [{"order": "the ground state's order (spins opposed in 2/3 of the Fe–Fe pairs at 4.50 Å and none at 6.37 Å)", "energy_meV_per_magnetic_atom": -138}, {"order": "spins opposed in 2/3 of the Fe–Fe pairs at 4.50 Å and 1/3 at 6.37 Å", "energy_meV_per_magnetic_atom": -93}, {"order": "parallel spins (1.6 μB on Fe)", "energy_meV_per_magnetic_atom": 0}, {"order": "spins opposed in half of the Fe–Fe pairs at 4.50 Å and all at 6.37 Å", "energy_meV_per_magnetic_atom": 27}]}, "structure": {"cell": {"a": 6.376}, "sites": [["Hf", "4a", 0, 0, 0], ["Fe", "4c", 0.25, 0.25, 0.25], ["Rh", "4d", 0.75, 0.75, 0.75], ["Sn", "4b", 0.5, 0.5, 0.5]], "relaxed_in": "r²SCAN", "starting_structure": "a calculated one from the Open Quantum Materials Database"}, "ground_state": {"method": "r²SCAN", "program": "dft", "energy_above_hull_meV_per_atom": 76}, "notes_on_the_results": {"notes": ["By their coarse meshes of k-points, the list's energies can be several meV off.", "Spins are opposed in 2/3 of the Fe–Fe pairs at 4.51 Å and in none at 6.38 Å. The spins form alternating (100) layers, 3.2 Å apart.", "This is the lowest state found from nine collinear starts. The list's distances and energies, per Fe, are from rougher runs with fewer k-points, on the structure relaxed from parallel spins. With the two compared states relaxed and with the full k-points, this state lies 143 meV per Fe below parallel spins. The list leaves out the state without moments, which lies at +501.", "In its magnetic order, a distortion strains the crystal by up to 0.2%, which is averaged out in the structure that is given."]}}